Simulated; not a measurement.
{"formula": "BiIn2IrO8", "space_group": "Cmmm", "property": "infrared spectrum", "method": {"name": "r²SCAN, from the harmonic vibrations at Γ and the Born charges, with those charges from Berry phases, and with the electronic permittivity in PBEsol+U (U = 2.5 eV on Ir)", "program": "dft", "known_error": "In our tests of r²SCAN on 200 measured infrared and Raman lines of 41 crystals, half of the frequencies were within 1.6% and nine in ten within 7%, soft ones worst, but no intensity was compared with a measurement; none of those tests was on a magnet."}, "notes": ["By symmetry, the optical modes are 5Ag + 3B1g + 4B2g + 3B3g, seen in Raman spectra alone; 6B1u + 6B2u + 5B3u, seen in infrared spectra alone; and Au, seen in neither.", "Only a few kinds of bond are examined in naming a mode's motion, so it may also stretch others.", "The magnetic order has less symmetry than the atoms, and the modes are averaged over its domains, so any splitting that it causes is left out.", "The lines are at their harmonic, transverse frequencies. Stability away from Γ wasn't calculated. Intensities are areas, averaged over directions and for a mole of the formula as it's written. A relative one has the largest as 100, and is null where symmetry forbids the line. Brackets give the direction of the field that is absorbed. Only the main shares of the kinetic energy are given.", "The values leave out spin–orbit coupling.", "The remaining notes are on the crystal's structure and ground state.", "The magnetic orders were compared without spin–orbit coupling, which is strong on Ir, and can change which is lowest.", "r²SCAN can choose the wrong magnetic order, or give one to a crystal that really has none."], "caution": "Some of these results are doubtful; see the notes after them.", "structure": {"cell": {"a": 6.732, "b": 6.913, "c": 6.536}, "sites": [["Bi", "2a", 0, 0, 0], ["In", "4l", 0, 0.5, 0.2564], ["Ir", "2d", 0, 0, 0.5], ["O", "4g", 0.3078, 0, 0], ["O", "4h", 0.2855, 0, 0.5], ["O", "8n", 0, 0.1839, 0.2697]], "relaxed_in": "r²SCAN", "starting_structure": "a calculated one from the Alexandria database"}, "values": {"infrared_active_lines": 17, "strongest_line_cm-1": 552, "its_intensity_km_per_mol": 2930, "total_intensity_km_per_mol": 10757, "highest_polar_longitudinal_frequency_cm-1": 675, "lines": [{"frequency_cm-1": 88, "symmetry": "B1g", "relative_intensity": null, "raman_active": true, "kinetic_energy": "O 100%"}, {"frequency_cm-1": 96, "symmetry": "B2u (∥ b)", "relative_intensity": 5, "raman_active": false, "kinetic_energy": "Bi 56%, Ir 23%, O 21%"}, {"frequency_cm-1": 104, "symmetry": "B2g", "relative_intensity": null, "raman_active": true, "kinetic_energy": "In 91%"}, {"frequency_cm-1": 122, "symmetry": "B1u (∥ c)", "relative_intensity": 2, "raman_active": false, "kinetic_energy": "In 53%, Bi 30%"}, {"frequency_cm-1": 139, "symmetry": "B3g", "relative_intensity": null, "raman_active": true, "kinetic_energy": "In 98%"}, {"frequency_cm-1": 154, "symmetry": "B3u (∥ a)", "relative_intensity": 6, "raman_active": false, "kinetic_energy": "Bi 42%, Ir 40%, O 15%"}, {"frequency_cm-1": 167, "symmetry": "B2u (∥ b)", "relative_intensity": 10, "raman_active": false, "kinetic_energy": "O 72%"}, {"frequency_cm-1": 192, "symmetry": "B3u (∥ a)", "relative_intensity": 22, "raman_active": false, "kinetic_energy": "In 59%, Bi 21%, O 20%"}, {"frequency_cm-1": 193, "symmetry": "B2u (∥ b)", "relative_intensity": 7, "raman_active": false, "kinetic_energy": "In 55%, Ir 23%, O 17%"}, {"frequency_cm-1": 218, "symmetry": "B1g", "relative_intensity": null, "raman_active": true, "kinetic_energy": "O 100%"}, {"frequency_cm-1": 241, "symmetry": "B1u (∥ c)", "relative_intensity": 10, "raman_active": false, "kinetic_energy": "Ir 47%, Bi 41%"}, {"frequency_cm-1": 250, "symmetry": "Ag", "relative_intensity": null, "raman_active": true, "kinetic_energy": "In 98%"}, {"frequency_cm-1": 260, "symmetry": "B2g", "relative_intensity": null, "raman_active": true, "kinetic_energy": "O 95%"}, {"frequency_cm-1": 282, "symmetry": "Au", "relative_intensity": null, "raman_active": false, "kinetic_energy": "O 100%"}, {"frequency_cm-1": 290, "symmetry": "B2u (∥ b)", "relative_intensity": 5, "raman_active": false, "kinetic_energy": "O 83%"}, {"frequency_cm-1": 318, "symmetry": "B3u (∥ a)", "relative_intensity": 21, "raman_active": false, "kinetic_energy": "O 60%, Ir 28%"}, {"frequency_cm-1": 347, "symmetry": "B1g", "relative_intensity": null, "raman_active": true, "kinetic_energy": "O 100%"}, {"frequency_cm-1": 422, "symmetry": "B1u (∥ c)", "relative_intensity": 71, "raman_active": false, "kinetic_energy": "O 79%", "motion": "stretches Ir–O"}, {"frequency_cm-1": 424, "symmetry": "B2g", "relative_intensity": null, "raman_active": true, "kinetic_energy": "O 100%"}, {"frequency_cm-1": 457, "symmetry": "B2u (∥ b)", "relative_intensity": 0, "raman_active": false, "kinetic_energy": "O 98%"}, {"frequency_cm-1": 457, "symmetry": "B3g", "relative_intensity": null, "raman_active": true, "kinetic_energy": "O 99%"}, {"frequency_cm-1": 494, "symmetry": "Ag", "relative_intensity": null, "raman_active": true, "kinetic_energy": "O 99%"}, {"frequency_cm-1": 497, "symmetry": "B1u (∥ c)", "relative_intensity": 6, "raman_active": false, "kinetic_energy": "O 94%"}, {"frequency_cm-1": 512, "symmetry": "B2g", "relative_intensity": null, "raman_active": true, "kinetic_energy": "O 96%"}, {"frequency_cm-1": 519, "symmetry": "B3u (∥ a)", "relative_intensity": 45, "raman_active": false, "kinetic_energy": "O 93%", "motion": "stretches Ir–O"}, {"frequency_cm-1": 547, "symmetry": "B1u (∥ c)", "relative_intensity": 3, "raman_active": false, "kinetic_energy": "O 95%"}, {"frequency_cm-1": 552, "symmetry": "B3u (∥ a)", "relative_intensity": 100, "raman_active": false, "kinetic_energy": "O 94%"}, {"frequency_cm-1": 597, "symmetry": "Ag", "relative_intensity": null, "raman_active": true, "kinetic_energy": "O 100%", "motion": "stretches Ir–O"}, {"frequency_cm-1": 598, "symmetry": "B3g", "relative_intensity": null, "raman_active": true, "kinetic_energy": "O 100%", "motion": "stretches Ir–O"}, {"frequency_cm-1": 605, "symmetry": "B2u (∥ b)", "relative_intensity": 50, "raman_active": false, "kinetic_energy": "O 90%", "motion": "stretches Ir–O"}, {"frequency_cm-1": 654, "symmetry": "B1u (∥ c)", "relative_intensity": 5, "raman_active": false, "kinetic_energy": "O 99%"}, {"frequency_cm-1": 674, "symmetry": "Ag", "relative_intensity": null, "raman_active": true, "kinetic_energy": "O 99%"}, {"frequency_cm-1": 750, "symmetry": "Ag", "relative_intensity": null, "raman_active": true, "kinetic_energy": "O 100%", "motion": "stretches Ir–O"}]}, "ground_state": {"method": "r²SCAN", "program": "dft", "energy_above_hull_meV_per_atom": 8, "magnetic_order": "antiferromagnetic"}, "notes_on_the_results": {"notes": ["HSE06 gave no electronic permittivity. The response to a field didn't converge with the k-points of our usual mesh, and no finer one was run. So PBEsol stood in for HSE06, with a U of 2.5 eV on Ir. In our tests PBEsol+U's value was 8 to 34% above HSE06's in seven magnets, and 81% in one with a narrow gap, so it doesn't compare well with another crystal's in HSE06.", "The Born charges, as means over directions and each element's atoms, are 4.80 for Bi, 4.13 for In, 4.37 for Ir and −2.18 for O. A line's dipole needn't follow from the mean Born charges, since their principal values run from 2.67 to 6.78 for Bi, from 2.69 to 7.19 for Ir and from −5.21 to −1.07 for O.", "The remaining notes are on the crystal's structure and ground state.", "Without a U, the gap in r²SCAN of a compound with moments on an open d shell can be several times too narrow."]}, "run_times": {"this_property": ["r²SCAN finite-difference Γ-point phonons with their ground state (24 atoms, 120 k-points, spin-polarised): 9.1 min on 16 vCPUs (AMD EPYC).", "r²SCAN single point with Berry-phase polarisation, 22 runs (24 atoms, 200 k-points, spin-polarised): 29 s to 2.6 min each on 16 vCPUs, summing to 25 min.", "HSE06 single point (24 atoms, 30 k-points, spin-polarised): 37 s on 16 vCPUs (AMD EPYC).", "HSE06 DFPT permittivity and Born charges with their ground state (24 atoms, 30 k-points, spin-polarised): 62 min on 32 vCPUs (Intel Xeon).", "PBEsol+U single point, 4 runs (24 atoms, spin-polarised): from 16 s to 18 s (both of those: 32 k-points) on 4 vCPUs, summing to 66 s.", "PBEsol+U single point (24 atoms, 120 k-points, spin-polarised): 9 s on 16 vCPUs (AMD EPYC).", "PBEsol+U search for the lowest filling of the orbitals, 2 runs (24 atoms, 12 k-points, spin-polarised, light settings): 7 to 12 s each on 4 vCPUs.", "PBEsol+U single point with band energies, 2 runs (24 atoms, 120 k-points, spin-polarised): 15 s (bands at 38 k-points) and 27 s (bands at 133 k-points) on 16 vCPUs (AMD EPYC).", "PBEsol+U DFPT permittivity and Born charges with their ground state (24 atoms, 120 k-points, further k-points of its own for the field's response, spin-polarised): 77 s on 16 vCPUs (AMD EPYC).", "Together these used 43 vCPU-hours."]}}